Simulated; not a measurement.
{"material": "amorphous SiO₂/largely crystalline HfO₂ with an oxide layer of 75% Rb and 25% Nb", "family": "dipole layers between amorphous silica and largely crystalline hafnia", "design": {"dopant": "Nb", "codopant": "Rb", "share": 75}, "added_cations_1e14_per_cm2": {"Nb": 1.81, "Rb": 5.44}, "method": "Learned potentials made this structure. NEP89 quenched the two films, and PET-MAD relaxed them, and then, with every mass set to 25 u, melted the middle of the stack at 5000 K, held it at 3200 K for 4.5 ps, cooled it to 1400 K in 9 ps and then to 100 K, and relaxed it. r²SCAN at 500 eV (PAW, Γ point, dipole correction) then relaxed it for up to 12 steps, towards 0.12 eV/Å. Atoms tagged 0 stayed where the potentials put them, and those tagged 2 moved as one body. The undoped stacks' and crystalline oxides' values were calculated beforehand in the DFT code, with the same PAW files. A threshold shift is the vacuum step of a blank, which is the same stack with a layer of HfO₂, less this stack's.", "check_against_measurements": "This method missed its check: for six elements, differences between mean shifts were 0.32 V off, where 0.25 was allowed and predicting no change gives 0.44. That supports a large change's direction, and not its size. The other quantities are unchecked. No measured shift was compared for Nb. No measured shift was compared for Rb.", "limits": "There is no silicon channel, gate metal or fixed charge, and the layer was put at the interface by hand. The potentials have no explicit long-range electrostatics. PET-MAD's energies favour large dipoles more than r²SCAN's do, so it probably exaggerates differences between layers. The slab's free faces can set its gap. The melt's height is fixed by an assumed volume for each oxide, which the added thickness mostly repeats.", "note": "This is one small glass. Its step scatters from glass to glass by 0.6 to 1.2 V, depending on the layer, so only the mean of many is a prediction. A state's shares are as the DFT code divides it among the atoms, and another division would give other shares.", "zero_of_the_shifts": "The blank only adds HfO₂ to HfO₂, which should shift nothing, yet its vacuum step lies 0.26 ± 0.05 V from that of the stack with no layer, for an unknown cause. So the zero of these shifts is unsure by about that much, and those from the blank were mostly more negative than the measured ones.", "threshold_shift_of_all_cells_V": {"mean": -1.664, "standard_error": 0.115, "cells": 126, "mean_from_the_stack_with_no_layer": -1.396}, "r2SCAN": {"vacuum_step_hafnia_less_silica_eV": -0.447, "slab_gap_eV": 3.89, "highest_filled_state_shares": {"O": 0.95, "Si": 0.0, "Hf": 0.04, "Nb": 0.0, "Rb": 0.0}, "lowest_empty_state_shares": {"O": 0.39, "Si": 0.0, "Hf": 0.61, "Nb": 0.0, "Rb": 0.0}, "threshold_shift_V": -1.228, "largest_force_left_eV_per_angstrom": 0.051, "dopants": {"Nb": {"effective_coordination_number": 4.51, "oxygen_bond_angstrom": 1.921, "share_of_its_oxygens_on_Si": 0.45, "share_of_its_oxygens_on_Hf": 0.36}, "Rb": {"effective_coordination_number": 6.67, "oxygen_bond_angstrom": 2.944, "share_of_its_oxygens_on_Si": 0.56, "share_of_its_oxygens_on_Hf": 0.38}}, "Si_O_Si_bridges": 45, "oxygens_on_one_Si": 6, "O_O_bonds": 0}, "structure_from_the_learned_potentials": {"cell_angstrom": [10.5, 10.5, 30.0], "elements": "O O O Si O O O Si Si Si O O O O Si O O O O O O O O O O Si Si O O O Si Si O Si O O Si O O O Si Si Si O Si O O Si O O O O O O O O Si O Si O O Si Si O Si O Si Si O Si O O O Hf O O Hf O O Hf O O O Hf O O Hf Hf Hf O O Hf Hf O O O Hf Hf O O O O O O O Hf O Hf Hf Hf O O O O O O O Hf O O Hf O O Hf O Hf O O O Hf Hf O Hf O O O O O O O O Hf Hf O Nb Rb Rb O O Nb O Rb Rb O O O O Rb O Rb", "tags": "1001110110101101100000101001101011100010000010100111001000101100001101112212211111121222211122112122221221111212122211112211211111112121122221211111111111111111", "positions_angstrom": [[10.222, 1.709, 13.644], [8.244, 7.063, 5.35], [1.873, 1.411, 7.169], [3.547, 3.444, 9.426], [4.08, 2.706, 13.184], [4.339, 3.716, 10.807], [1.326, 9.439, 7.439], [6.998, 6.631, 10.862], [0.133, 3.016, 9.639], [7.905, 9.722, 8.646], [5.978, 5.156, 14.445], [9.821, 8.393, 6.628], [9.931, 7.736, 13.568], [10.178, 10.124, 12.055], [4.308, 3.884, 6.559], [3.86, 8.967, 11.578], [5.601, 1.455, 11.195], [9.495, 9.501, 8.975], [7.973, 9.884, 5.435], [5.726, 4.216, 5.835], [7.394, 2.097, 5.703], [3.8, 10.243, 7.664], [1.516, 8.329, 12.269], [7.485, 3.846, 7.752], [7.411, 5.915, 9.482], [7.238, 3.66, 6.139], [0.405, 1.994, 6.919], [1.812, 3.441, 9.643], [6.272, 5.598, 11.846], [1.698, 5.361, 7.905], [5.322, 8.514, 12.122], [2.68, 9.256, 8.286], [8.137, 1.157, 11.872], [2.505, 8.325, 11.011], [10.442, 2.118, 10.995], [7.784, 0.582, 7.765], [1.443, 4.853, 6.375], [3.001, 4.612, 5.864], [6.596, 3.306, 12.632], [8.394, 4.509, 5.36], [8.338, 4.94, 8.61], [3.43, 1.327, 7.559], [1.965, 6.646, 8.845], [0.536, 7.417, 8.902], [6.816, 0.393, 11.353], [4.382, 4.26, 8.163], [9.534, 4.248, 9.572], [0.031, 8.687, 8.031], [7.431, 8.528, 7.607], [2.203, 9.445, 9.849], [2.463, 6.746, 10.431], [6.275, 9.791, 12.412], [0.649, 3.451, 6.282], [0.347, 5.81, 5.572], [7.1, 10.062, 9.981], [4.195, 2.248, 6.472], [9.213, 5.822, 5.887], [9.158, 5.789, 7.514], [6.835, 4.819, 13.157], [9.852, 1.128, 6.039], [5.687, 8.844, 16.399], [9.718, 1.206, 12.198], [8.248, 0.815, 6.211], [3.086, 7.684, 8.226], [8.273, 8.459, 6.192], [10.147, 2.132, 8.314], [8.517, 6.999, 13.232], [5.142, 2.795, 12.029], [3.798, 1.894, 9.031], [0.302, 9.038, 13.098], [8.283, 7.276, 11.63], [5.874, 7.774, 10.755], [9.214, 0.992, 22.374], [5.29, 9.828, 23.075], [7.392, 2.481, 20.512], [4.016, 2.686, 24.272], [5.489, 6.149, 22.762], [10.184, 10.167, 20.312], [9.626, 7.868, 21.978], [3.676, 4.208, 20.191], [4.642, 0.882, 18.406], [10.238, 4.467, 18.482], [10.0, 7.77, 18.92], [2.91, 7.711, 24.019], [9.922, 5.766, 20.696], [1.122, 4.362, 22.579], [5.383, 2.616, 22.732], [7.844, 0.949, 23.91], [0.452, 6.358, 22.562], [4.554, 7.735, 18.542], [9.942, 2.232, 19.823], [8.348, 0.679, 20.356], [2.67, 4.365, 23.881], [3.471, 9.666, 24.467], [9.044, 3.746, 22.086], [7.873, 9.407, 21.076], [0.051, 2.56, 22.839], [3.406, 0.786, 20.11], [6.089, 8.097, 23.564], [6.938, 5.936, 24.259], [3.876, 4.269, 22.236], [6.404, 4.334, 22.355], [7.645, 3.397, 18.203], [8.804, 9.47, 23.872], [1.215, 8.306, 23.109], [0.806, 6.12, 19.238], [8.778, 0.892, 15.877], [5.698, 9.476, 18.369], [8.739, 4.017, 19.884], [8.065, 7.57, 23.433], [7.469, 7.538, 14.292], [9.212, 2.619, 24.392], [7.187, 0.464, 18.73], [1.539, 2.695, 24.444], [1.64, 6.12, 24.323], [1.194, 0.703, 22.904], [4.793, 9.587, 20.365], [8.415, 7.517, 20.253], [0.746, 2.297, 16.64], [7.238, 6.833, 21.789], [10.301, 9.799, 22.31], [3.943, 7.739, 22.36], [2.251, 9.562, 20.516], [6.156, 2.369, 18.916], [6.227, 0.006, 24.65], [5.913, 6.151, 18.624], [5.036, 4.192, 18.62], [1.932, 6.47, 20.921], [7.606, 5.698, 19.545], [3.455, 7.872, 20.259], [1.021, 2.742, 18.687], [4.827, 2.463, 20.558], [7.976, 4.262, 23.757], [4.001, 6.537, 15.629], [6.507, 0.887, 22.345], [4.71, 6.065, 20.507], [2.298, 2.591, 20.374], [6.737, 2.701, 24.24], [9.368, 5.995, 23.769], [3.893, 0.889, 22.396], [4.095, 5.977, 24.281], [0.895, 9.468, 18.857], [2.769, 1.085, 24.043], [1.905, 0.801, 18.672], [10.483, 0.865, 15.604], [8.761, 4.058, 15.926], [2.864, 8.947, 15.985], [8.419, 5.326, 13.338], [0.377, 10.004, 16.982], [5.664, 7.119, 15.329], [0.81, 9.851, 14.384], [4.046, 3.626, 15.868], [8.615, 8.536, 16.502], [2.214, 4.579, 18.795], [5.001, 7.71, 13.454], [6.574, 6.216, 16.778], [2.007, 7.76, 18.646], [2.471, 1.002, 11.992], [7.063, 8.078, 18.855], [3.292, 5.508, 12.96]]}, "structure_after_r2SCAN": {"cell_angstrom": [10.5, 10.5, 30.0], "elements": "O O O Si O O O Si Si Si O O O O Si O O O O O O O O O O Si Si O O O Si Si O Si O O Si O O O Si Si Si O Si O O Si O O O O O O O O Si O Si O O Si Si O Si O Si Si O Si O O O Hf O O Hf O O Hf O O O Hf O O Hf Hf Hf O O Hf Hf O O O Hf Hf O O O O O O O Hf O Hf Hf Hf O O O O O O O Hf O O Hf O O Hf O Hf O O O Hf Hf O Hf O O O O O O O O Hf Hf O Nb Rb Rb O O Nb O Rb Rb O O O O Rb O Rb", "tags": "1001110110101101100000101001101011100010000010100111001000101100001101112212211111121222211122112122221221111212122211112211211111112121122221211111111111111111", "positions_angstrom": [[10.205, 1.558, 13.618], [8.244, 7.063, 5.35], [1.873, 1.411, 7.169], [3.526, 3.435, 9.421], [4.089, 2.58, 13.15], [4.311, 3.664, 10.805], [1.326, 9.439, 7.439], [6.927, 6.608, 10.801], [0.108, 2.996, 9.654], [7.905, 9.722, 8.646], [5.925, 4.978, 14.288], [9.821, 8.393, 6.628], [9.876, 7.638, 13.493], [10.135, 10.021, 11.974], [4.308, 3.884, 6.559], [3.806, 8.942, 11.656], [5.549, 1.339, 11.147], [9.495, 9.501, 8.975], [7.973, 9.884, 5.435], [5.726, 4.216, 5.835], [7.394, 2.097, 5.703], [3.8, 10.243, 7.664], [1.427, 8.173, 12.142], [7.485, 3.846, 7.752], [7.384, 5.943, 9.41], [7.238, 3.66, 6.139], [0.405, 1.994, 6.919], [1.789, 3.426, 9.647], [6.251, 5.503, 11.729], [1.698, 5.361, 7.905], [5.272, 8.429, 12.141], [2.68, 9.256, 8.286], [8.098, 1.057, 11.862], [2.515, 8.275, 10.99], [10.39, 2.07, 10.985], [7.784, 0.582, 7.765], [1.443, 4.853, 6.375], [3.001, 4.612, 5.864], [6.602, 3.197, 12.484], [8.394, 4.509, 5.36], [8.338, 4.94, 8.61], [3.43, 1.327, 7.559], [1.965, 6.646, 8.845], [0.536, 7.417, 8.902], [6.774, 0.298, 11.352], [4.382, 4.26, 8.163], [9.514, 4.24, 9.581], [0.031, 8.687, 8.031], [7.431, 8.528, 7.607], [2.23, 9.43, 9.852], [2.511, 6.699, 10.399], [6.246, 9.696, 12.418], [0.649, 3.451, 6.282], [0.347, 5.81, 5.572], [7.073, 9.987, 9.972], [4.195, 2.248, 6.472], [9.213, 5.822, 5.887], [9.158, 5.789, 7.514], [6.822, 4.704, 13.018], [9.852, 1.128, 6.039], [5.744, 8.503, 16.348], [9.682, 1.104, 12.173], [8.248, 0.815, 6.211], [3.086, 7.684, 8.226], [8.273, 8.459, 6.192], [10.147, 2.132, 8.314], [8.468, 6.888, 13.162], [5.123, 2.694, 11.974], [3.798, 1.894, 9.031], [0.261, 8.911, 12.988], [8.203, 7.246, 11.582], [5.77, 7.721, 10.732], [9.304, 0.501, 22.236], [5.38, 9.338, 22.937], [7.48, 2.014, 20.374], [4.107, 2.195, 24.134], [5.58, 5.658, 22.624], [10.279, 9.69, 20.17], [9.722, 7.38, 21.842], [3.775, 3.729, 20.06], [4.725, 0.396, 18.304], [10.336, 3.998, 18.349], [10.091, 7.295, 18.777], [3.0, 7.221, 23.881], [10.018, 5.282, 20.552], [1.212, 3.871, 22.441], [5.474, 2.125, 22.594], [7.934, 0.458, 23.772], [0.542, 5.867, 22.424], [4.637, 7.287, 18.454], [10.047, 1.763, 19.714], [8.447, 0.207, 20.249], [2.76, 3.874, 23.744], [3.561, 9.176, 24.329], [9.137, 3.256, 21.95], [7.996, 8.926, 20.959], [0.142, 2.069, 22.701], [3.489, 0.322, 19.997], [6.179, 7.606, 23.426], [7.028, 5.446, 24.122], [3.966, 3.778, 22.098], [6.494, 3.844, 22.217], [7.75, 2.907, 18.055], [8.894, 8.979, 23.734], [1.306, 7.816, 22.971], [0.901, 5.652, 19.092], [8.795, 0.573, 15.798], [5.782, 9.028, 18.341], [8.838, 3.541, 19.754], [8.155, 7.08, 23.296], [7.42, 7.366, 14.239], [9.303, 2.128, 24.254], [7.29, -0.014, 18.622], [1.629, 2.204, 24.306], [1.73, 5.629, 24.185], [1.284, 0.212, 22.766], [4.881, 9.122, 20.303], [8.524, 7.021, 20.124], [0.845, 1.932, 16.531], [7.332, 6.339, 21.648], [10.391, 9.308, 22.173], [4.034, 7.248, 22.223], [2.33, 9.09, 20.375], [6.265, 1.895, 18.78], [6.318, -0.485, 24.512], [5.996, 5.703, 18.547], [5.141, 3.727, 18.498], [2.021, 5.986, 20.773], [7.716, 5.213, 19.389], [3.522, 7.401, 20.143], [1.121, 2.286, 18.585], [4.919, 1.984, 20.423], [8.066, 3.772, 23.619], [3.928, 6.36, 15.536], [6.597, 0.397, 22.208], [4.798, 5.583, 20.373], [2.39, 2.117, 20.261], [6.828, 2.21, 24.102], [9.458, 5.504, 23.632], [3.984, 0.399, 22.258], [4.185, 5.486, 24.143], [0.978, 9.0, 18.714], [2.859, 0.594, 23.905], [2.002, 0.336, 18.536], [10.508, 0.538, 15.549], [8.786, 3.707, 15.789], [3.034, 8.96, 15.848], [8.402, 5.213, 13.206], [0.395, 9.633, 16.865], [5.633, 6.842, 15.282], [0.876, 9.687, 14.245], [4.07, 3.472, 15.83], [8.634, 8.202, 16.457], [2.323, 4.1, 18.654], [4.963, 7.561, 13.424], [6.517, 5.806, 16.651], [2.092, 7.298, 18.494], [2.404, 0.951, 12.007], [7.141, 7.594, 18.764], [3.156, 5.381, 12.97]]}, "run_times": ["melt and quench of 2 cells with the learned potential PET-MAD, 64 runs (160 atoms): 2,134 to 6,205 s each on 4 vCPUs (AMD EPYC, Intel Xeon).", "r²SCAN relaxation, 126 runs (160 atoms): 122 to 906 s each on 16 vCPUs (AMD EPYC, Intel Xeon).", "HSE06 single point, 4 runs (160 atoms): 405 to 897 s each on 16 vCPUs (AMD EPYC, Intel Xeon)."]}